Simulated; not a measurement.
{"formula": "Li2HoSbS4", "space_group": "P2/m", "property": "band gap", "method": {"name": "HSE06, without phonons or spin–orbit coupling, but for the values that name the coupling", "program": "our DFT code", "known_error": "In our tests on six semiconductors with 4f electrons in the core, HSE06's gap was narrower than the measured one, mostly an edge of absorption, by 0.35 eV on average and by up to 0.6."}, "notes": ["Real 4f levels can lie within the gap, and absorb light below it.", "Coordinates of k are in the reciprocal axes of the conventional cell.", "The remaining notes are on the crystal's structure and ground state.", "Ho is calculated as trivalent, with its 4f electrons held in the core, so their moment and levels are left out. Its PAW file is pslibrary's, regenerated with an added f projector that was set by agreement with VASP.", "The ground state's values with spin–orbit coupling are our DFT code's without it, plus the changes that VASP finds in r²SCAN, since our DFT code can't add it with our PAW files that hold 4f electrons in the core."], "structure": {"cell": {"a": 6.583, "b": 3.88, "c": 6.777, "beta": 110.11}, "sites": [["Li", "1a", 0, 0, 0], ["Li", "1f", 0, 0.5, 0.5], ["Ho", "1e", 0.5, 0.5, 0], ["Sb", "1g", 0.5, 0, 0.5], ["S", "2m", 0.2512, 0, 0.7507], ["S", "2n", 0.2471, 0.5, 0.245]], "relaxed_in": "r²SCAN", "starting_structure": "a calculated one from the Alexandria database"}, "values": {"band_gap_eV": 2.02, "gap_type": "indirect", "valence_top_at": "zone-boundary point k = (0, 0.5, 0)", "conduction_bottom_at": "zone-boundary point k = (0.5, 0, 0)", "least_direct_gap_eV": 2.43, "least_direct_gap_at": "zone-boundary point k = (0, 0, 0.5)", "band_gap_with_spin_orbit_eV": 1.97, "least_direct_gap_with_spin_orbit_eV": 2.38}, "ground_state": {"method": "r²SCAN", "program": "our DFT code", "energy_above_hull_meV_per_atom": 30, "band_gap_eV": 1.72, "band_gap_with_spin_orbit_eV": 1.68, "magnetic_order_without_4f_moments": "none"}, "notes_on_the_results": {"notes": ["The gap with spin–orbit coupling is HSE06's, less the 0.05 eV that the coupling takes from the gap in VASP's r²SCAN on this structure. That is only an estimate. The least direct gap with it is estimated in the same way. The coupling can't be added in our DFT code, since our PAW files with 4f electrons in the core are only scalar-relativistic."]}, "run_times": {"this_property": ["Our DFT code, HSE06 single point with band energies (8 atoms, 54 k-points, bands at 7 k-points): 55 s on 16 vCPUs (Intel Xeon)."]}}